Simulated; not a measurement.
{"formula": "Sr4BiPI2", "space_group": "P2/m", "property": "band gap", "method": {"name": "HSE06, without phonons or spin–orbit coupling, but for the values that name the coupling", "program": "dft", "known_error": "In our tests on 56 compounds of Tl, Pb or Bi, HSE06 without spin–orbit coupling missed the measured gap by 0.5 eV on average, and was usually too wide."}, "notes": ["The change that spin–orbit coupling makes to the gap is from HSE06 made self-consistent with it.", "In our tests on 16 gaps under 4 eV, HSE06 with the coupling was 0.2 eV narrower than measured on average, and it can be 1 eV narrower in an ionic crystal.", "The remaining notes are on the crystal's structure and ground state.", "The ground state's two gaps alone don't show whether spin–orbit coupling has inverted the bands."], "structure": {"cell": {"a": 8.156, "b": 4.685, "c": 8.256, "beta": 109.25}, "sites": [["Sr", "2m", 0.2799, 0, 0.7981], ["Sr", "2n", 0.2535, 0.5, 0.2077], ["Bi", "1a", 0, 0, 0], ["P", "1e", 0.5, 0.5, 0], ["I", "1f", 0, 0.5, 0.5], ["I", "1g", 0.5, 0, 0.5]], "relaxed_in": "r²SCAN+rVV10", "starting_structure": "a calculated one from the Alexandria database"}, "values": {"band_gap_eV": 1.44, "gap_type": "direct", "valence_top_at": "Γ", "conduction_bottom_at": "Γ", "least_direct_gap_eV": 1.44, "band_gap_with_spin_orbit_eV": 1.13, "least_direct_gap_with_spin_orbit_eV": 1.13}, "ground_state": {"method": "r²SCAN+rVV10", "program": "dft", "energy_above_hull_meV_per_atom": 29, "band_gap_eV": 1.12, "band_gap_with_spin_orbit_eV": 0.84, "magnetic_order": "none"}, "run_times": {"this_property": ["HSE06 single point with band energies, 3 runs (8 atoms): from 10 s (45 k-points, bands at 5 k-points) to 61 s (54 k-points, bands at 4 k-points) on 16 vCPUs (Intel Xeon), summing to 85 s.", "HSE06+SOC single point (8 atoms, 45 k-points): 65 s on 16 vCPUs (AMD EPYC).", "Together these used 40 vCPU-minutes."]}}